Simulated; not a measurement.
{"material": "amorphous Hf₄₅Al₂₆Nb₂₃Si₆ oxide", "family": "amorphous high-κ oxides", "design": {"base": "Hf", "second": "Nb", "second_percent": 23, "third": "Al", "third_percent": 26, "fourth": "Si", "fourth_percent": 6, "nitrogen": 0}, "nominal_atomic_percent": {"Al": 8.71, "Hf": 15.08, "Nb": 7.71, "O": 66.5, "Si": 2.01}, "method": "One cell of this glass, which learned potentials quenched from the melt and DFT then relaxed. One cell's values scatter about the glass's. Springs kept the hot anions from pairing. So fast a quench leaves more disorder than a real glass has, and the composition may really crystallise or unmix. VASP then calculated the cells in r²SCAN+rVV10 at one k-point, without spin. A cell counts as relaxed if no force is over 0.15 eV/Å. A learned potential proposes how the ions follow a strain or a field, and directions in which it slides are pinned. That can leave one cell's modulus a fifth too high. The moduli are Voigt's averages, an upper bound. Neighbours are counted within 1.32 times the cation's usual distance to its three nearest anions, and their means are over the cations. The mean bond length averages each kind of bond's median. The formation energy is from the elements' crystals and molecules, whose runs had their own cutoff and k-meshes, with no correction. The electrons' responses are plain r²SCAN's. The spectrum is of independent electrons on a finer mesh, with the empty bands raised by HSE06's shift. Tauc's line is fitted where α is 30,000 to 200,000 per cm, and no gap is given where it ends well below the cells' lowest transitions. The index is at 633 nm, from ε∞ in a finite field, with that spectrum's dispersion.", "check_against_measurements": {"summary": "Against measurements on dense films and bulk glasses of oxides and oxynitrides, this method's mean error, and its root-mean-square error in a change, were: density 1% low and 5% (45 cases); Young's modulus 18% low and 21% (29 cases); index 1% high and 3% (34 cases); dielectric constant κ 3% low and 37% (76 cases); Tauc gap 13% low and 23% (31 cases, and 1 with no value). Over amorphous materials of all sorts, they were 1% high and 2% for 50 bond lengths, and 1% high and 13% for 53 coordination numbers. No formation energy or thermal conductivity was compared.", "properties": {"density": {"bar": "met", "least_change_taken_as_resolved": "12%"}, "Young's modulus": {"bar": "missed, with an error in a change of 21% (23% among films), against a bar of 11% and 64% for predicting no change", "least_change_taken_as_resolved": "26%"}, "refractive index": {"bar": "missed, with an error in a change of 4.1% among films, against a bar of 3.5% and 19% for predicting no change", "least_change_taken_as_resolved": "7%"}, "dielectric constant κ": {"bar": "missed, with an error in a change of 37% (45% among films), against a bar of 15% and 90% for predicting no change", "least_change_taken_as_resolved": "57%"}, "Tauc gap": {"bar": "missed, with an error in a change of 23%, against a bar of 9% and 39% for predicting no change", "least_change_taken_as_resolved": "26%"}, "mean bond length": {"bar": "missed, with an error in a change of 2.7% among films, against a bar of 2% and 22% for predicting no change", "least_change_taken_as_resolved": "4%"}, "mean coordination number": {"bar": "missed, with an error in a change of 13% (15% among films), against a bar of 10% and 69% for predicting no change", "least_change_taken_as_resolved": "17%"}}}, "atoms_in_the_cell": {"Al": 9, "Hf": 15, "Nb": 7, "O": 65, "Si": 2}, "density_g_per_cm3": 6.345, "youngs_modulus_gpa": 129.627, "mean_coordination": 5.485, "mean_bond_length_angstrom": 1.979, "formation_energy_ev_per_atom": -3.346, "static_dielectric_constant": 14.168, "refractive_index": 1.981, "tauc_gap_ev": 4.532, "bulk_modulus_gpa": 99.267, "shear_modulus_gpa": 50.542, "electronic_dielectric_constant": 3.8, "hse06_gap_between_levels_at_gamma_ev": 4.679, "failures": [], "structure_from_the_learned_potential": {"cubic_cell_side_angstrom": 10.705, "positions_angstrom": {"Al": [[9.733, 10.117, 0.382], [4.402, 1.397, 4.287], [2.659, 6.102, 0.854], [7.831, 9.092, 5.768], [1.794, 10.088, 4.247], [2.804, 4.956, 8.854], [6.835, 0.767, 10.478], [9.103, 2.898, 1.14], [4.088, 8.038, 8.21]], "Hf": [[2.316, 10.562, 7.928], [10.173, 1.499, 5.982], [9.054, 10.029, 8.087], [5.718, 0.12, 6.964], [0.46, 8.263, 6.051], [2.582, 2.922, 6.514], [7.587, 4.14, 4.954], [5.037, 2.674, 8.817], [4.453, 8.563, 4.552], [0.263, 8.339, 2.392], [0.726, 7.746, 9.304], [7.315, 9.193, 2.509], [0.15, 5.11, 6.489], [2.452, 6.115, 3.811], [4.247, 3.283, 1.239]], "Nb": [[7.228, 7.409, 8.812], [1.932, 0.486, 0.867], [1.143, 2.719, 3.426], [4.899, 8.677, 0.728], [8.646, 3.152, 8.356], [7.261, 5.613, 1.191], [4.494, 5.686, 6.292]], "O": [[1.55, 4.228, 7.775], [0.614, 6.793, 7.559], [3.658, 3.845, 10.036], [2.5, 8.555, 8.902], [7.021, 7.517, 1.329], [8.783, 4.618, 1.298], [5.546, 1.527, 5.591], [7.116, 0.272, 3.326], [4.399, 7.658, 6.438], [3.009, 2.477, 4.53], [3.534, 9.835, 0.688], [7.403, 5.635, 3.384], [0.266, 8.792, 0.288], [1.64, 6.919, 2.005], [9.048, 8.047, 9.134], [5.242, 8.701, 2.682], [0.13, 0.757, 0.544], [9.482, 4.738, 7.928], [6.387, 0.984, 8.688], [5.903, 4.396, 1.31], [3.844, 6.246, 8.215], [0.713, 0.961, 4.396], [1.239, 4.497, 3.318], [7.199, 9.329, 7.593], [8.776, 10.691, 5.991], [3.623, 10.523, 4.258], [4.098, 3.994, 7.502], [7.909, 8.073, 4.24], [7.63, 1.778, 1.216], [2.328, 0.683, 9.778], [1.855, 9.721, 6.079], [7.672, 2.866, 3.489], [9.514, 1.393, 7.966], [0.816, 6.488, 5.085], [9.156, 2.895, 10.095], [6.116, 9.518, 5.379], [10.34, 2.57, 2.358], [4.425, 6.45, 4.334], [6.786, 6.589, 7.318], [1.568, 10.038, 2.388], [0.127, 9.091, 4.244], [4.205, 9.785, 7.656], [3.281, 4.885, 1.968], [1.269, 1.424, 7.042], [9.688, 6.866, 2.817], [5.299, 1.932, 10.703], [2.459, 2.092, 1.817], [5.502, 8.218, 9.441], [0.331, 9.548, 8.159], [0.557, 3.314, 5.432], [5.857, 4.564, 5.67], [9.034, 5.638, 5.222], [8.698, 2.958, 6.149], [2.532, 8.195, 4.089], [3.784, 1.522, 7.622], [5.239, 2.017, 2.766], [4.112, 7.026, 0.607], [8.479, 10.633, 9.986], [9.263, 8.331, 6.505], [6.823, 3.53, 8.412], [2.868, 4.969, 5.592], [7.25, 5.913, 9.991], [1.794, 6.006, 10.021], [9.193, 9.512, 1.918], [6.4, 10.047, 0.754]], "Si": [[8.604, 6.593, 3.937], [6.885, 1.716, 2.714]]}}, "structure_relaxed_by_dft": {"cubic_cell_side_angstrom": 10.689, "positions_angstrom": {"Al": [[9.724, 10.123, 0.386], [4.407, 1.407, 4.277], [2.638, 6.077, 0.856], [7.827, 9.079, 5.761], [1.791, 10.08, 4.236], [2.788, 4.94, 8.845], [6.821, 0.762, 10.465], [9.09, 2.889, 1.147], [4.081, 8.026, 8.213]], "Hf": [[2.323, 10.537, 7.911], [10.168, 1.504, 5.98], [9.049, 10.017, 8.072], [5.713, 0.126, 6.951], [0.464, 8.256, 6.037], [2.568, 2.919, 6.5], [7.568, 4.131, 4.944], [5.019, 2.664, 8.8], [4.436, 8.556, 4.552], [0.266, 8.345, 2.385], [0.713, 7.725, 9.291], [7.315, 9.172, 2.507], [0.157, 5.108, 6.476], [2.445, 6.107, 3.804], [4.235, 3.27, 1.233]], "Nb": [[7.226, 7.384, 8.792], [1.945, 0.477, 0.849], [1.151, 2.709, 3.415], [4.899, 8.642, 0.736], [8.622, 3.154, 8.349], [7.253, 5.599, 1.192], [4.481, 5.685, 6.301]], "O": [[1.537, 4.215, 7.771], [0.628, 6.785, 7.538], [3.647, 3.83, 10.023], [2.492, 8.546, 8.888], [6.995, 7.511, 1.313], [8.782, 4.613, 1.301], [5.57, 1.537, 5.565], [7.099, 0.262, 3.325], [4.346, 7.652, 6.438], [3.022, 2.49, 4.525], [3.527, 9.808, 0.684], [7.384, 5.623, 3.38], [0.284, 8.808, 0.285], [1.623, 6.904, 1.999], [9.057, 8.033, 9.127], [5.236, 8.678, 2.688], [0.145, 0.77, 0.525], [9.467, 4.736, 7.921], [6.388, 0.988, 8.676], [5.895, 4.384, 1.302], [3.835, 6.234, 8.218], [0.734, 0.965, 4.404], [1.228, 4.487, 3.31], [7.19, 9.321, 7.587], [8.779, 10.669, 5.976], [3.621, 10.518, 4.25], [4.073, 3.992, 7.5], [7.888, 8.057, 4.243], [7.616, 1.767, 1.208], [2.354, 0.705, 9.754], [1.881, 9.704, 6.06], [7.67, 2.863, 3.473], [9.486, 1.394, 7.954], [0.799, 6.481, 5.056], [9.133, 2.9, 10.087], [6.101, 9.492, 5.38], [10.32, 2.542, 2.368], [4.417, 6.449, 4.337], [6.736, 6.581, 7.295], [1.565, 10.037, 2.387], [0.118, 9.093, 4.24], [4.219, 9.77, 7.668], [3.277, 4.875, 1.979], [1.264, 1.422, 7.047], [9.649, 6.872, 2.789], [5.287, 1.92, 10.689], [2.463, 2.082, 1.818], [5.508, 8.182, 9.425], [0.34, 9.527, 8.123], [0.568, 3.308, 5.428], [5.844, 4.562, 5.671], [9.023, 5.62, 5.214], [8.697, 2.969, 6.141], [2.51, 8.187, 4.068], [3.793, 1.507, 7.578], [5.232, 2.014, 2.755], [4.087, 7.003, 0.592], [8.463, 10.61, 9.973], [9.246, 8.307, 6.503], [6.795, 3.536, 8.399], [2.837, 4.981, 5.603], [7.276, 5.897, 9.97], [1.775, 5.99, 10.004], [9.189, 9.514, 1.919], [6.389, 10.024, 0.756]], "Si": [[8.591, 6.58, 3.933], [6.876, 1.709, 2.707]]}}, "run_times": ["melt and quench on the learned potential PET-MAD-S 1.6 (with VASP's single points, to correct its pressure), 6 runs (96 to 99 atoms): 6,571 to 7,420 s each on 4 vCPUs (AMD EPYC).", "r²SCAN+rVV10 relaxation in VASP, 6 runs (96 to 99 atoms): 323 to 1,221 s each on 16 vCPUs (AMD EPYC, Intel Xeon).", "r²SCAN response to a field in VASP, 4 runs (98 to 99 atoms): 1,898 to 2,838 s each on 16 vCPUs (AMD EPYC).", "r²SCAN+rVV10 force constants in VASP, 4 runs (98 to 99 atoms): 460 to 1,072 s each on 16 vCPUs (AMD EPYC, Intel Xeon).", "r²SCAN+rVV10 elastic constants in VASP, 6 runs (96 to 99 atoms): 1,086 to 1,754 s each on 16 vCPUs (AMD EPYC).", "HSE06 levels in VASP, 4 runs (98 to 99 atoms): 135 to 292 s each on 16 vCPUs (AMD EPYC, Intel Xeon).", "r²SCAN optical spectrum in VASP, 4 runs (98 to 99 atoms): 591 to 776 s each on 16 vCPUs (AMD EPYC)."]}